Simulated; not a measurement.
{"formula": "MnFe2B4", "space_group": "Immm", "property": "electric field gradients and quadrupole couplings", "method": {"name": "r²SCAN", "program": "dft", "known_error": "In our tests on 74 crystals, none a known magnet or with a U, 83 quadrupole couplings lay typically 10% from the measured ones, but small ones can be far off, and in four salts with nearly degenerate d orbitals Fe's Mössbauer splittings were mostly 1.6 to 3 times too large."}, "notes": ["The gradients are for atoms at rest. Vzz is the tensor's principal value of largest size. A coupling is the size of eQVzz/h, for the isotope's tabulated quadrupole moment Q (Stone, IAEA, INDC(NDS)-0833, 2021). A site's number counts its element's sites in the structure's order.", "The gradients are those of the magnetic state, whose order, uneven filling of the orbitals or slight distortion can give a site a gradient or an asymmetry that the structure's symmetry forbids. Where it makes a site's atoms differ, the largest is given. An NQR line leaves out the hyperfine field of that order, which would split it.", "The remaining notes are on the crystal's structure and ground state.", "r²SCAN puts the magnetic metals Cr, Fe and Co too low in energy beside many of their compounds, so one that has been made can seem unstable, most of all where that element is among its competing phases.", "r²SCAN can give a metal moments that are too large, or that the real one lacks, and can choose the wrong order."], "caution": "Some of these results are doubtful; see the notes after them.", "values": {"sites": {"Mn": {"Vzz_1e21_V_per_m2": 1.97, "asymmetry": 0.46, "isotope": "55Mn", "quadrupole_coupling_size_MHz": 15.8, "highest_NQR_line_MHz": 4.55}, "Fe": {"Vzz_1e21_V_per_m2": -3.32, "asymmetry": 0.46}, "B1": {"Vzz_1e21_V_per_m2": 0.48, "asymmetry": 0.8, "Vzz_axis": "along a", "isotope": "11B", "quadrupole_coupling_size_MHz": 0.473, "highest_NQR_line_MHz": 0.261}, "B2": {"Vzz_1e21_V_per_m2": -0.43, "asymmetry": 0.93, "Vzz_axis": "along b", "isotope": "11B", "quadrupole_coupling_size_MHz": 0.425, "highest_NQR_line_MHz": 0.241}}}, "structure": {"cell": {"a": 2.916, "b": 2.962, "c": 12.841}, "sites": [["Mn", "2a", 0, 0, 0], ["Fe", "4j", 0.5, 0, 0.3146], ["B", "4i", 0, 0, 0.4327], ["B", "4j", 0.5, 0, 0.1422]], "relaxed_in": "r²SCAN", "starting_structure": "a calculated one from the Alexandria database"}, "ground_state": {"method": "r²SCAN", "program": "dft", "energy_above_hull_meV_per_atom": 31, "magnetic_order": "antiferromagnetic"}, "notes_on_the_results": {"notes": ["By Löwdin's projections, B1's p orbital along the axis of Vzz holds 0.92 electrons, and the two across it 0.91 each on average; B2's p orbital along the axis of Vzz holds 0.91 electrons, and the two across it 0.94 each on average. These counts move charge from anions to cations, so they compare only between sites with like neighbours, and to about 0.03 electron. In our tests an imbalance of under 0.2 electron followed the gradient poorly.", "At Mn and Fe, a coarser mesh of k-points may change the gradient by up to a quarter, or by 0.04 × 10²¹ V/m² where it is small.", "Where the asymmetry is near 1, Vzz's sign and axis say little.", "The remaining notes are on the crystal's structure and ground state.", "In its magnetic order, a distortion strains the crystal by up to 0.3% and shifts atoms by up to 0.03 Å, which is averaged out in the structure that is given."]}, "run_times": {"this_property": ["r²SCAN single point with electric field gradients, 2 runs (14 atoms, spin-polarised): 56 s (972 k-points) and 80 s (1,728 k-points) on 16 vCPUs (AMD EPYC).", "r²SCAN single point (14 atoms, 972 k-points, spin-polarised): 65 s on 16 vCPUs (AMD EPYC).", "Together these used 54 vCPU-minutes."]}}